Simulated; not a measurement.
{"material": "amorphous Hf₄₀Ti₃₈Al₂₂ oxide", "family": "amorphous high-κ oxides", "design": {"base": "Hf", "second": "Al", "second_percent": 22, "third": "Ti", "third_percent": 38, "fourth": null, "fourth_percent": 0, "nitrogen": 0}, "nominal_atomic_percent": {"Al": 7.61, "Hf": 13.84, "O": 65.4, "Ti": 13.15}, "method": "One cell of this glass, which learned potentials quenched from the melt and DFT then relaxed. One cell's values scatter about the glass's. Springs kept the hot anions from pairing. So fast a quench leaves more disorder than a real glass has, and the composition may really crystallise or unmix. VASP then calculated the cells in r²SCAN+rVV10 at one k-point, without spin. A cell counts as relaxed if no force is over 0.15 eV/Å. A learned potential proposes how the ions follow a strain or a field, and directions in which it slides are pinned. That can leave one cell's modulus a fifth too high. The moduli are Voigt's averages, an upper bound. Neighbours are counted within 1.32 times the cation's usual distance to its three nearest anions, and their means are over the cations. The mean bond length averages each kind of bond's median. The formation energy is from the elements' crystals and molecules, whose runs had their own cutoff and k-meshes, with no correction. The electrons' responses are plain r²SCAN's. The spectrum is of independent electrons on a finer mesh, with the empty bands raised by HSE06's shift. Tauc's line is fitted where α is 30,000 to 200,000 per cm, and no gap is given where it ends well below the cells' lowest transitions. The index is at 633 nm, from ε∞ in a finite field, with that spectrum's dispersion.", "check_against_measurements": {"summary": "Against measurements on dense films and bulk glasses of oxides and oxynitrides, this method's mean error, and its root-mean-square error in a change, were: density 1% low and 5% (45 cases); Young's modulus 18% low and 21% (29 cases); index 1% high and 3% (34 cases); dielectric constant κ 3% low and 37% (76 cases); Tauc gap 13% low and 23% (31 cases, and 1 with no value). Over amorphous materials of all sorts, they were 1% high and 2% for 50 bond lengths, and 1% high and 13% for 53 coordination numbers. No formation energy or thermal conductivity was compared.", "properties": {"density": {"bar": "met", "least_change_taken_as_resolved": "12%"}, "Young's modulus": {"bar": "missed, with an error in a change of 21% (23% among films), against a bar of 11% and 64% for predicting no change", "least_change_taken_as_resolved": "26%"}, "refractive index": {"bar": "missed, with an error in a change of 4.1% among films, against a bar of 3.5% and 19% for predicting no change", "least_change_taken_as_resolved": "7%"}, "dielectric constant κ": {"bar": "missed, with an error in a change of 37% (45% among films), against a bar of 15% and 90% for predicting no change", "least_change_taken_as_resolved": "57%"}, "Tauc gap": {"bar": "missed, with an error in a change of 23%, against a bar of 9% and 39% for predicting no change", "least_change_taken_as_resolved": "26%"}, "mean bond length": {"bar": "missed, with an error in a change of 2.7% among films, against a bar of 2% and 22% for predicting no change", "least_change_taken_as_resolved": "4%"}, "mean coordination number": {"bar": "missed, with an error in a change of 13% (15% among films), against a bar of 10% and 69% for predicting no change", "least_change_taken_as_resolved": "17%"}}}, "atoms_in_the_cell": {"Al": 8, "Hf": 14, "O": 66, "Ti": 13}, "density_g_per_cm3": 5.791, "youngs_modulus_gpa": 108.743, "mean_coordination": 5.429, "mean_bond_length_angstrom": 1.973, "formation_energy_ev_per_atom": -3.448, "bulk_modulus_gpa": 102.747, "shear_modulus_gpa": 41.078, "failures": [], "structure_from_the_learned_potential": {"cubic_cell_side_angstrom": 10.8, "positions_angstrom": {"Al": [[3.943, 4.388, 7.397], [8.122, 2.611, 9.33], [3.189, 6.274, 3.835], [1.735, 5.621, 8.7], [7.233, 7.26, 8.036], [4.433, 3.42, 2.169], [7.762, 9.191, 5.53], [9.345, 8.097, 3.34]], "Hf": [[6.326, 5.732, 2.389], [10.496, 8.042, 9.335], [2.46, 10.208, 3.93], [10.242, 0.54, 9.552], [8.839, 5.437, 0.25], [9.333, 5.136, 7.63], [0.562, 6.793, 1.757], [5.276, 0.598, 10.783], [5.919, 8.233, 0.454], [3.953, 2.695, 4.985], [9.129, 1.771, 6.399], [1.628, 1.516, 7.145], [5.071, 8.64, 4.231], [8.989, 4.399, 3.831]], "O": [[3.124, 5.927, 7.66], [4.466, 2.32, 0.649], [6.051, 0.312, 1.825], [6.59, 1.999, 10.051], [7.14, 5.295, 4.238], [5.23, 1.393, 5.875], [9.825, 10.761, 0.897], [7.564, 8.882, 7.267], [3.317, 8.587, 8.486], [6.672, 8.218, 9.409], [1.851, 8.277, 1.029], [0.912, 1.956, 9.053], [7.979, 0.901, 3.092], [8.821, 6.763, 8.827], [0.805, 9.796, 10.098], [4.325, 7.125, 10.686], [1.979, 4.292, 9.764], [5.361, 4.536, 1.08], [0.034, 8.698, 2.612], [9.831, 5.149, 5.59], [0.027, 0.237, 7.436], [8.12, 8.977, 2.404], [9.29, 8.427, 5.029], [1.48, 7.062, 9.625], [6.699, 7.702, 5.08], [8.861, 10.674, 5.842], [8.562, 3.288, 7.71], [9.186, 9.556, 9.323], [2.595, 1.122, 5.229], [3.029, 8.195, 3.693], [4.749, 3.881, 8.831], [0.181, 3.745, 3.762], [4.54, 5.17, 3.265], [7.532, 5.852, 6.891], [0.001, 8.147, 7.377], [1.064, 9.709, 5.261], [2.042, 5.451, 4.956], [0.157, 2.617, 6.199], [9.532, 2.283, 10.357], [9.949, 7.213, 0.344], [5.729, 10.793, 8.586], [4.398, 10.529, 3.608], [5.389, 2.536, 3.447], [5.527, 6.935, 7.507], [1.715, 0.078, 2.237], [0.602, 5.165, 7.424], [10.076, 4.693, 9.545], [7.188, 6.641, 0.73], [5.594, 7.687, 2.471], [4.267, 9.649, 0.118], [2.694, 3.321, 6.65], [7.059, 10.152, 10.784], [4.285, 9.314, 6.154], [7.451, 4.288, 9.948], [8.089, 4.537, 1.974], [1.181, 2.628, 1.07], [8.399, 0.936, 8.444], [2.102, 5.677, 2.408], [9.751, 6.416, 3.058], [8.448, 2.801, 4.89], [10.783, 4.841, 1.156], [5.004, 4.323, 5.985], [6.539, 10.115, 4.68], [2.93, 3.113, 3.123], [3.271, 0.719, 7.962], [4.349, 6.853, 5.244]], "Ti": [[6.125, 5.938, 5.663], [6.193, 0.815, 3.603], [8.096, 10.594, 1.664], [3.943, 7.594, 7.126], [0.539, 3.391, 10.318], [10.445, 9.483, 6.232], [1.334, 3.854, 2.368], [4.655, 0.115, 7.081], [0.692, 9.825, 1.26], [3.03, 8.253, 10.294], [0.789, 4.459, 5.667], [7.433, 9.945, 8.832], [5.677, 3.625, 10.287]]}}, "structure_relaxed_by_dft": {"cubic_cell_side_angstrom": 10.8, "positions_angstrom": {"Al": [[3.947, 4.386, 7.397], [8.12, 2.616, 9.327], [3.194, 6.262, 3.841], [1.74, 5.634, 8.693], [7.228, 7.251, 8.04], [4.43, 3.42, 2.163], [7.754, 9.192, 5.539], [9.335, 8.103, 3.324]], "Hf": [[6.335, 5.726, 2.392], [10.494, 8.044, 9.339], [2.459, 10.209, 3.931], [10.249, 0.55, 9.548], [8.843, 5.429, 0.27], [9.331, 5.141, 7.638], [0.565, 6.795, 1.758], [5.268, 0.605, 10.764], [5.953, 8.246, 0.469], [3.952, 2.712, 4.981], [9.132, 1.77, 6.414], [1.636, 1.506, 7.132], [5.074, 8.633, 4.224], [8.975, 4.386, 3.848]], "O": [[3.128, 5.922, 7.653], [4.462, 2.32, 0.647], [6.058, 0.309, 1.809], [6.592, 2.002, 10.051], [7.148, 5.307, 4.243], [5.219, 1.393, 5.87], [9.823, 10.77, 0.887], [7.56, 8.87, 7.275], [3.343, 8.577, 8.495], [6.674, 8.205, 9.416], [1.851, 8.275, 1.029], [0.921, 1.958, 9.05], [7.976, 0.888, 3.098], [8.828, 6.777, 8.814], [0.8, 9.802, 10.098], [4.347, 7.122, 10.717], [1.983, 4.307, 9.761], [5.375, 4.528, 1.083], [0.031, 8.7, 2.602], [9.823, 5.151, 5.594], [0.016, 0.253, 7.429], [8.11, 8.979, 2.376], [9.283, 8.446, 5.011], [1.486, 7.075, 9.618], [6.699, 7.704, 5.091], [8.84, 10.673, 5.866], [8.572, 3.286, 7.714], [9.191, 9.563, 9.321], [2.589, 1.132, 5.222], [3.025, 8.192, 3.703], [4.771, 3.897, 8.826], [0.166, 3.747, 3.768], [4.546, 5.163, 3.264], [7.525, 5.838, 6.906], [10.791, 8.153, 7.374], [1.055, 9.728, 5.264], [2.06, 5.417, 4.96], [0.163, 2.621, 6.197], [9.533, 2.292, 10.354], [9.959, 7.202, 0.332], [5.732, 10.795, 8.58], [4.398, 10.53, 3.601], [5.378, 2.526, 3.438], [5.525, 6.932, 7.493], [1.723, 0.077, 2.233], [0.599, 5.187, 7.424], [10.075, 4.7, 9.544], [7.204, 6.636, 0.738], [5.603, 7.68, 2.477], [4.278, 9.644, 0.109], [2.701, 3.306, 6.676], [7.048, 10.149, 10.769], [4.267, 9.307, 6.146], [7.465, 4.282, 9.949], [8.09, 4.516, 1.981], [1.18, 2.63, 1.07], [8.393, 0.937, 8.453], [2.101, 5.675, 2.418], [9.736, 6.418, 3.043], [8.435, 2.789, 4.901], [10.791, 4.842, 1.157], [4.993, 4.324, 5.977], [6.532, 10.106, 4.679], [2.927, 3.121, 3.125], [3.269, 0.7, 7.96], [4.359, 6.846, 5.237]], "Ti": [[6.122, 5.943, 5.67], [6.17, 0.804, 3.598], [8.094, 10.612, 1.657], [3.932, 7.598, 7.127], [0.544, 3.398, 10.314], [10.433, 9.487, 6.234], [1.324, 3.854, 2.374], [4.657, 0.107, 7.07], [0.689, 9.833, 1.253], [3.056, 8.247, 10.316], [0.78, 4.455, 5.677], [7.437, 9.945, 8.835], [5.686, 3.63, 10.291]]}}, "run_times": ["melt and quench on the learned potential PET-MAD-S 1.6 (with VASP's single points, to correct its pressure), 6 runs (96 to 104 atoms): 5,300 to 8,952 s each on 4 vCPUs (AMD EPYC).", "r²SCAN+rVV10 relaxation in VASP, 6 runs (96 to 104 atoms): 266 to 1,797 s each on 16 vCPUs (AMD EPYC, Intel Xeon).", "r²SCAN response to a field in VASP, 4 runs (101 to 104 atoms): 833 to 1,946 s each on 16 vCPUs (AMD EPYC, Intel Xeon).", "r²SCAN+rVV10 force constants in VASP, 4 runs (101 to 104 atoms): 355 to 1,675 s each on 16 vCPUs (AMD EPYC).", "r²SCAN+rVV10 elastic constants in VASP, 6 runs (96 to 104 atoms): 1,195 to 2,532 s each on 16 vCPUs (AMD EPYC).", "HSE06 levels in VASP, 4 runs (101 to 104 atoms): 175 to 386 s each on 16 vCPUs (AMD EPYC, Intel Xeon).", "r²SCAN optical spectrum in VASP, 4 runs (101 to 104 atoms): 768 to 999 s each on 16 vCPUs (AMD EPYC, Intel Xeon)."]}